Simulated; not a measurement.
{"material": "amorphous Hf₀.₉Ca₀.₁O₁.₉ on 4H-SiC", "family": "amorphous insulators on GaN and silicon carbide", "design": {"channel": "4H-SiC", "host": "Hf", "guest": "Ca", "share": 0.1, "nitrogen": 0}, "what": "one periodic stack of amorphous Hf₀.₉Ca₀.₁O₁.₉ and 4H-SiC(0001), with two interfaces", "formula": "Ca3Hf29C120H24O73Si120", "method": "Quenched from the melt with the learned potential PET-MAD, and partly relaxed in r²SCAN with the channel's inner planes held. The barriers use this stack's line-up, HSE06 edges for the channel, and dielectric-dependent PBE0 edges for the vibrating glass. The channel is two mirrored halves, whose backs are capped with hydrogen and face each other across a gap.", "check_against_measurements": {"summary": "Barriers for holes were compared with 18 photoemission values from three groups, mostly of simple oxides on GaN. A change of insulator within one group's values was 0.63 eV off, against 1.03 eV for predicting no change, but among the metal oxides alone it was hardly better than predicting no change. Barriers for electrons failed the same check (1.6 eV off, no better than no change), and oxynitrides, the interface's own dipole and the other properties are unchecked.", "properties": {"barrier for holes": {"bar": "missed, with an error in a change of 0.63 eV, where 0.5 was allowed and predicting no change gives 1.03", "least_change_taken_as_resolved": "0.65 eV"}}, "failed": {"barrier for electrons": "an error in a change of 1.63 eV, against a bar of 0.50 and 1.60 for predicting no change"}}, "known_limit": "Against 12 measured cases on GaN and SiC, ten of this method's conduction edges were within about 0.8 eV, as often high as low. MgO's was about 3 eV too low, and that of an oxide of Al and Ti 1.5 eV too high. So a change in the barrier for electrons between insulators was no better than predicting none.", "caveats": ["By our own rule, a cell is partly crystallised if its cations' strongest Bragg peak is over half a perfect crystal's. Glassy ones have 0.15 to 0.4 of it, and some lie between.", "The hybrid's gaps of these glasses can miss those of real films by about 2 eV either way. Silica's is 9.9 eV against a measured 8.9 (Afanas'ev and Stesmans, 2000), and MgO's barriers on GaN are 2.3 eV for holes and 0.1 for electrons, against a measured 1.2 and 2.8 (Supardan and colleagues, 2019)."], "against_photoemission": "This very pair wasn't compared. In the check's HfO₂ on 4H-SiC, the insulator's conduction edge over the channel's valence edge is 0.23 eV above one group's measured value, and the barrier for holes is 0.57 eV above one group's measured value. This design may miss by another amount.", "quench_ps": 13.8, "partly_crystallised": false, "strongest_bragg_peak_of_the_cations": 0.342, "barriers_ev": {"electrons": 1.4, "holes": 1.699}, "r2scan_gap_at_one_k_point_ev": 1.969, "largest_force_left_ev_angstrom": 0.04, "structure_from_learned_potential": {"lattice_angstrom": [[9.228, 5.328, 0.0], [-9.228, 5.328, 0.0], [0.0, 0.0, 43.591]], "sites_fractional": [["Si", 0.0038, 0.4997, 0.6285], ["Si", 0.1665, 0.8291, 0.628], ["Si", 0.001, 0.0004, 0.6287], ["Si", 0.1675, 0.3318, 0.6276], ["Si", 0.3358, 0.6684, 0.6283], ["Si", 0.3306, 0.1576, 0.6293], ["Si", 0.5037, 0.5064, 0.6286], ["Si", 0.6752, 0.8323, 0.6295], ["Si", 0.5003, 0.9977, 0.6287], ["Si", 0.6699, 0.33, 0.6309], ["Si", 0.8348, 0.6633, 0.6288], ["Si", 0.829, 0.1591, 0.6279], ["C", 0.1683, 0.6651, 0.6138], ["C", 0.3338, 0.996, 0.6139], ["C", 0.1685, 0.1646, 0.6142], ["C", 0.334, 0.4999, 0.6141], ["C", 0.5062, 0.8338, 0.6149], ["C", 0.5007, 0.3317, 0.6174], ["C", 0.6711, 0.6665, 0.6137], ["C", 0.8354, 0.998, 0.6136], ["C", 0.6657, 0.1652, 0.6145], ["C", 0.8335, 0.4965, 0.615], ["C", 0.0003, 0.8322, 0.6148], ["C", 0.9983, 0.3295, 0.6146], ["Si", 0.1669, 0.6664, 0.5707], ["Si", 0.3333, 0.9993, 0.5708], ["Si", 0.1669, 0.1661, 0.5708], ["Si", 0.3334, 0.5001, 0.5709], ["Si", 0.5015, 0.8336, 0.5713], ["Si", 0.5003, 0.333, 0.572], ["Si", 0.6675, 0.6669, 0.5708], ["Si", 0.8334, 0.9993, 0.5707], ["Si", 0.6664, 0.1668, 0.571], ["Si", 0.8328, 0.4991, 0.5712], ["Si", 0.9997, 0.8332, 0.5711], ["Si", 0.9994, 0.3327, 0.571], ["C", 0.1667, 0.5, 0.5566], ["C", 0.3333, 0.8333, 0.5566], ["C", 0.1667, 1.0, 0.5566], ["C", 0.3333, 0.3333, 0.5566], ["C", 0.5, 0.6667, 0.5566], ["C", 0.5, 0.1667, 0.5566], ["C", 0.6667, 0.5, 0.5566], ["C", 0.8333, 0.8333, 0.5566], ["C", 0.6667, 1.0, 0.5566], ["C", 0.8333, 0.3333, 0.5566], ["C", 0.0, 0.6667, 0.5566], ["C", 0.0, 0.1667, 0.5566], ["Si", 0.1667, 0.5, 0.5131], ["Si", 0.3333, 0.8333, 0.5131], ["Si", 0.1667, 1.0, 0.5131], ["Si", 0.3333, 0.3333, 0.5131], ["Si", 0.5, 0.6667, 0.5131], ["Si", 0.5, 0.1667, 0.5131], ["Si", 0.6667, 0.5, 0.5131], ["Si", 0.8333, 0.8333, 0.5131], ["Si", 0.6667, 1.0, 0.5131], ["Si", 0.8333, 0.3333, 0.5131], ["Si", 0.0, 0.6667, 0.5131], ["Si", 0.0, 0.1667, 0.5131], ["C", 0.1667, 0.6667, 0.4987], ["C", 0.3333, 0.0, 0.4987], ["C", 0.1667, 0.1667, 0.4987], ["C", 0.3333, 0.5, 0.4987], ["C", 0.5, 0.8333, 0.4987], ["C", 0.5, 0.3333, 0.4987], ["C", 0.6667, 0.6667, 0.4987], ["C", 0.8333, 0.0, 0.4987], ["C", 0.6667, 0.1667, 0.4987], ["C", 0.8333, 0.5, 0.4987], ["C", 0.0, 0.8333, 0.4987], ["C", 0.0, 0.3333, 0.4987], ["Si", 0.1667, 0.6667, 0.4554], ["Si", 0.3333, 0.0, 0.4554], ["Si", 0.1667, 0.1667, 0.4554], ["Si", 0.3333, 0.5, 0.4554], ["Si", 0.5, 0.8333, 0.4554], ["Si", 0.5, 0.3333, 0.4554], ["Si", 0.6667, 0.6667, 0.4554], ["Si", 0.8333, 0.0, 0.4554], ["Si", 0.6667, 0.1667, 0.4554], ["Si", 0.8333, 0.5, 0.4554], ["Si", 0.0, 0.8333, 0.4554], ["Si", 0.0, 0.3333, 0.4554], ["C", 1.0, 0.5, 0.4411], ["C", 0.1667, 0.8333, 0.4411], ["C", 0.0, 0.0, 0.4411], ["C", 0.1667, 0.3333, 0.4411], ["C", 0.3333, 0.6667, 0.4411], ["C", 0.3333, 0.1667, 0.4411], ["C", 0.5, 0.5, 0.4411], ["C", 0.6667, 0.8333, 0.4411], ["C", 0.5, 1.0, 0.4411], ["C", 0.6667, 0.3333, 0.4411], ["C", 0.8333, 0.6667, 0.4411], ["C", 0.8333, 0.1667, 0.4411], ["Si", 1.0, 0.5, 0.3976], ["Si", 0.1667, 0.8333, 0.3976], ["Si", 0.0, 0.0, 0.3976], ["Si", 0.1667, 0.3333, 0.3976], ["Si", 0.3333, 0.6667, 0.3976], ["Si", 0.3333, 0.1667, 0.3976], ["Si", 0.5, 0.5, 0.3976], ["Si", 0.6667, 0.8333, 0.3976], ["Si", 0.5, 1.0, 0.3976], ["Si", 0.6667, 0.3333, 0.3976], ["Si", 0.8333, 0.6667, 0.3976], ["Si", 0.8333, 0.1667, 0.3976], ["C", 0.1667, 0.6667, 0.3832], ["C", 0.3333, 0.0, 0.3832], ["C", 0.1667, 0.1667, 0.3832], ["C", 0.3333, 0.5, 0.3832], ["C", 0.5, 0.8333, 0.3832], ["C", 0.5, 0.3333, 0.3832], ["C", 0.6667, 0.6667, 0.3832], ["C", 0.8333, 0.0, 0.3832], ["C", 0.6667, 0.1667, 0.3832], ["C", 0.8333, 0.5, 0.3832], ["C", 0.0, 0.8333, 0.3832], ["C", 0.0, 0.3333, 0.3832], ["H", 0.1667, 0.6667, 0.3586], ["H", 0.3333, 0.0, 0.3586], ["H", 0.1667, 0.1667, 0.3586], ["H", 0.3333, 0.5, 0.3586], ["H", 0.5, 0.8333, 0.3586], ["H", 0.5, 0.3333, 0.3586], ["H", 0.6667, 0.6667, 0.3586], ["H", 0.8333, 0.0, 0.3586], ["H", 0.6667, 0.1667, 0.3586], ["H", 0.8333, 0.5, 0.3586], ["H", 0.0, 0.8333, 0.3586], ["H", 0.0, 0.3333, 0.3586], ["Si", 0.9957, 0.5008, 0.9985], ["Si", 0.1583, 0.8369, 0.999], ["Si", 0.9948, 0.0055, 0.0], ["Si", 0.1635, 0.3372, 0.9997], ["Si", 0.3286, 0.6728, 0.999], ["Si", 0.3293, 0.1763, 0.9974], ["Si", 0.4955, 0.5058, 1.0], ["Si", 0.6656, 0.8422, 0.9993], ["Si", 0.4967, 0.0028, 0.0085], ["Si", 0.6621, 0.3393, 0.9996], ["Si", 0.8313, 0.6739, 0.9993], ["Si", 0.8337, 0.1713, 0.0007], ["C", 0.1617, 0.6705, 0.0132], ["C", 0.3299, 0.0055, 0.0126], ["C", 0.164, 0.1699, 0.0141], ["C", 0.3301, 0.5061, 0.014], ["C", 0.4972, 0.8359, 0.0151], ["C", 0.4961, 0.3378, 0.0142], ["C", 0.6637, 0.6728, 0.0135], ["C", 0.8298, 0.0046, 0.0152], ["C", 0.6646, 0.1716, 0.0141], ["C", 0.8304, 0.5044, 0.0136], ["C", 0.9957, 0.8381, 0.0148], ["C", 0.9978, 0.3369, 0.0147], ["Si", 0.165, 0.6666, 0.057], ["Si", 0.3319, 0.0011, 0.058], ["Si", 0.1664, 0.1675, 0.0573], ["Si", 0.3325, 0.5009, 0.0574], ["Si", 0.4997, 0.8327, 0.0587], ["Si", 0.4991, 0.3345, 0.0575], ["Si", 0.6666, 0.6678, 0.0573], ["Si", 0.8334, 0.0007, 0.0579], ["Si", 0.6673, 0.1683, 0.0585], ["Si", 0.8331, 0.5014, 0.0572], ["Si", 0.9988, 0.8335, 0.0577], ["Si", 0.0002, 0.334, 0.0577], ["C", 0.1667, 0.5, 0.0721], ["C", 0.3333, 0.8333, 0.0721], ["C", 0.1667, 1.0, 0.0721], ["C", 0.3333, 0.3333, 0.0721], ["C", 0.5, 0.6667, 0.0721], ["C", 0.5, 0.1667, 0.0721], ["C", 0.6667, 0.5, 0.0721], ["C", 0.8333, 0.8333, 0.0721], ["C", 0.6667, 1.0, 0.0721], ["C", 0.8333, 0.3333, 0.0721], ["C", 0.0, 0.6667, 0.0721], ["C", 0.0, 0.1667, 0.0721], ["Si", 0.1667, 0.5, 0.1155], ["Si", 0.3333, 0.8333, 0.1155], ["Si", 0.1667, 1.0, 0.1155], ["Si", 0.3333, 0.3333, 0.1155], ["Si", 0.5, 0.6667, 0.1155], ["Si", 0.5, 0.1667, 0.1155], ["Si", 0.6667, 0.5, 0.1155], ["Si", 0.8333, 0.8333, 0.1155], ["Si", 0.6667, 1.0, 0.1155], ["Si", 0.8333, 0.3333, 0.1155], ["Si", 0.0, 0.6667, 0.1155], ["Si", 0.0, 0.1667, 0.1155], ["C", 0.1667, 0.6667, 0.13], ["C", 0.3333, 0.0, 0.13], ["C", 0.1667, 0.1667, 0.13], ["C", 0.3333, 0.5, 0.13], ["C", 0.5, 0.8333, 0.13], ["C", 0.5, 0.3333, 0.13], ["C", 0.6667, 0.6667, 0.13], ["C", 0.8333, 0.0, 0.13], ["C", 0.6667, 0.1667, 0.13], ["C", 0.8333, 0.5, 0.13], ["C", 0.0, 0.8333, 0.13], ["C", 0.0, 0.3333, 0.13], ["Si", 0.1667, 0.6667, 0.1733], ["Si", 0.3333, 0.0, 0.1733], ["Si", 0.1667, 0.1667, 0.1733], ["Si", 0.3333, 0.5, 0.1733], ["Si", 0.5, 0.8333, 0.1733], ["Si", 0.5, 0.3333, 0.1733], ["Si", 0.6667, 0.6667, 0.1733], ["Si", 0.8333, 0.0, 0.1733], ["Si", 0.6667, 0.1667, 0.1733], ["Si", 0.8333, 0.5, 0.1733], ["Si", 0.0, 0.8333, 0.1733], ["Si", 0.0, 0.3333, 0.1733], ["C", 1.0, 0.5, 0.1876], ["C", 0.1667, 0.8333, 0.1876], ["C", 0.0, 0.0, 0.1876], ["C", 0.1667, 0.3333, 0.1876], ["C", 0.3333, 0.6667, 0.1876], ["C", 0.3333, 0.1667, 0.1876], ["C", 0.5, 0.5, 0.1876], ["C", 0.6667, 0.8333, 0.1876], ["C", 0.5, 1.0, 0.1876], ["C", 0.6667, 0.3333, 0.1876], ["C", 0.8333, 0.6667, 0.1876], ["C", 0.8333, 0.1667, 0.1876], ["Si", 1.0, 0.5, 0.231], ["Si", 0.1667, 0.8333, 0.231], ["Si", 0.0, 0.0, 0.231], ["Si", 0.1667, 0.3333, 0.231], ["Si", 0.3333, 0.6667, 0.231], ["Si", 0.3333, 0.1667, 0.231], ["Si", 0.5, 0.5, 0.231], ["Si", 0.6667, 0.8333, 0.231], ["Si", 0.5, 1.0, 0.231], ["Si", 0.6667, 0.3333, 0.231], ["Si", 0.8333, 0.6667, 0.231], ["Si", 0.8333, 0.1667, 0.231], ["C", 0.1667, 0.6667, 0.2455], ["C", 0.3333, 0.0, 0.2455], ["C", 0.1667, 0.1667, 0.2455], ["C", 0.3333, 0.5, 0.2455], ["C", 0.5, 0.8333, 0.2455], ["C", 0.5, 0.3333, 0.2455], ["C", 0.6667, 0.6667, 0.2455], ["C", 0.8333, 0.0, 0.2455], ["C", 0.6667, 0.1667, 0.2455], ["C", 0.8333, 0.5, 0.2455], ["C", 0.0, 0.8333, 0.2455], ["C", 0.0, 0.3333, 0.2455], ["H", 0.1667, 0.6667, 0.2701], ["H", 0.3333, 0.0, 0.2701], ["H", 0.1667, 0.1667, 0.2701], ["H", 0.3333, 0.5, 0.2701], ["H", 0.5, 0.8333, 0.2701], ["H", 0.5, 0.3333, 0.2701], ["H", 0.6667, 0.6667, 0.2701], ["H", 0.8333, 0.0, 0.2701], ["H", 0.6667, 0.1667, 0.2701], ["H", 0.8333, 0.5, 0.2701], ["H", 0.0, 0.8333, 0.2701], ["H", 0.0, 0.3333, 0.2701], ["O", 0.772, 0.6771, 0.8409], ["Hf", 0.6492, 0.1112, 0.7004], ["O", 0.5915, 0.8519, 0.901], ["O", 0.2036, 0.2908, 0.8895], ["O", 0.3184, 0.1354, 0.6671], ["O", 0.7075, 0.7385, 0.7283], ["O", 0.353, 0.9194, 0.9144], ["Hf", 0.6902, 0.2573, 0.7763], ["O", 0.5002, 0.0057, 0.6665], ["O", 0.0233, 0.2725, 0.847], ["O", 0.8398, 0.6596, 0.6671], ["O", 0.3485, 0.0002, 0.8482], ["O", 0.8877, 0.297, 0.7093], ["O", 0.9363, 0.1937, 0.9067], ["Hf", 0.0018, 0.2049, 0.6951], ["O", 0.5152, 0.6516, 0.8429], ["O", 0.4643, 0.0851, 0.7211], ["Hf", 0.7656, 0.0142, 0.9285], ["Hf", 0.8667, 0.5855, 0.8733], ["O", 0.5238, 0.4234, 0.7326], ["O", 0.4947, 0.5043, 0.9622], ["O", 0.8703, 0.9254, 0.9047], ["Hf", 0.0123, 0.8727, 0.9328], ["O", 0.9914, 0.0043, 0.6666], ["O", 0.4822, 0.0968, 0.7871], ["Ca", 0.4783, 0.1545, 0.9238], ["O", 0.7098, 0.4104, 0.8506], ["O", 0.8871, 0.6904, 0.7832], ["O", 0.2127, 0.5364, 0.8325], ["O", 0.8288, 0.1744, 0.9633], ["O", 0.1655, 0.8275, 0.6654], ["O", 0.3289, 0.1892, 0.9603], ["O", 0.2453, 0.8212, 0.7332], ["O", 0.2458, 0.6903, 0.8825], ["Hf", 0.1669, 0.4625, 0.875], ["Hf", 0.9458, 0.851, 0.818], ["O", 0.1717, 0.2456, 0.7241], ["O", 0.6886, 0.0944, 0.7495], ["O", 0.2893, 0.7754, 0.7888], ["O", 0.5259, 0.5632, 0.7856], ["Ca", 0.7846, 0.2377, 0.8588], ["O", 0.7469, 0.3894, 0.7381], ["O", 0.8907, 0.0191, 0.7212], ["O", 0.0126, 0.7243, 0.9053], ["Hf", 0.6903, 0.7797, 0.8705], ["Hf", 0.4965, 0.6933, 0.6935], ["O", 0.4024, 0.3027, 0.8324], ["Hf", 0.8746, 0.3393, 0.9278], ["Hf", 0.3948, 0.6573, 0.8057], ["O", 0.1321, 0.9302, 0.7863], ["Hf", 0.6605, 0.5098, 0.9341], ["O", 0.8799, 0.9337, 0.7805], ["O", 0.0361, 0.7506, 0.8458], ["O", 0.6852, 0.3248, 0.6702], ["O", 0.1683, 0.3389, 0.9628], ["Hf", 0.0484, 0.3722, 0.8026], ["O", 0.3395, 0.6996, 0.9626], ["O", 0.6917, 0.8234, 0.6674], ["Hf", 0.4367, 0.928, 0.7583], ["O", 0.8426, 0.9458, 0.8466], ["O", 0.0331, 0.2177, 0.7767], ["O", 0.9856, 0.4817, 0.9615], ["O", 0.6605, 0.3389, 0.9622], ["Hf", 0.3549, 0.4085, 0.7562], ["O", 0.1451, 0.0095, 0.8995], ["O", 0.5548, 0.8853, 0.7179], ["O", 0.485, 0.3623, 0.9121], ["O", 0.907, 0.6554, 0.7231], ["O", 0.0166, 0.5184, 0.7783], ["O", 0.7198, 0.6403, 0.8968], ["Hf", 0.0299, 0.1034, 0.8746], ["O", 0.6854, 0.1472, 0.913], ["O", 0.5505, 0.8408, 0.7812], ["O", 0.1451, 0.854, 0.9627], ["O", 0.8213, 0.2667, 0.8078], ["O", 0.0077, 0.5065, 0.6658], ["Hf", 0.7237, 0.9156, 0.7532], ["O", 0.3486, 0.6815, 0.6654], ["Hf", 0.0821, 0.0785, 0.758], ["Hf", 0.3092, 0.1045, 0.8155], ["O", 0.5083, 0.5336, 0.6656], ["O", 0.0914, 0.9497, 0.7192], ["O", 0.3264, 0.5376, 0.911], ["O", 0.8284, 0.6812, 0.9613], ["O", 0.6612, 0.8653, 0.9626], ["Hf", 0.7126, 0.558, 0.7535], ["O", 0.9741, 0.4468, 0.8849], ["O", 0.9768, 0.0022, 0.9629], ["O", 0.6503, 0.4142, 0.79], ["O", 0.1129, 0.0478, 0.8365], ["Hf", 0.5867, 0.4786, 0.827], ["O", 0.1628, 0.3234, 0.6652], ["O", 0.2862, 0.2049, 0.7738], ["O", 0.2562, 0.4927, 0.78], ["Ca", 0.371, 0.3386, 0.6914], ["Hf", 0.2072, 0.8622, 0.878], ["Hf", 0.3089, 0.3539, 0.9301], ["O", 0.8111, 0.1336, 0.6655], ["Hf", 0.8872, 0.8276, 0.6979], ["O", 0.3687, 0.541, 0.721], ["Hf", 0.2684, 0.9643, 0.6983], ["Hf", 0.0868, 0.7193, 0.7682], ["O", 0.7759, 0.4421, 0.9114], ["Hf", 0.8595, 0.4716, 0.6968], ["Hf", 0.3856, 0.7518, 0.9186]]}, "structure_after_r2scan": {"lattice_angstrom": [[9.228, 5.328, 0.0], [-9.228, 5.328, 0.0], [0.0, 0.0, 43.591]], "sites_fractional": [["Si", 0.0051, 0.4984, 0.6285], ["Si", 0.1668, 0.8281, 0.628], ["Si", 0.0014, 0.9987, 0.6286], ["Si", 0.1691, 0.3307, 0.6278], ["Si", 0.3365, 0.6669, 0.6285], ["Si", 0.3319, 0.1563, 0.6295], ["Si", 0.5046, 0.5047, 0.6282], ["Si", 0.6743, 0.8308, 0.6292], ["Si", 0.501, 0.9962, 0.629], ["Si", 0.6721, 0.3304, 0.6308], ["Si", 0.8357, 0.6634, 0.6286], ["Si", 0.8305, 0.1576, 0.628], ["C", 0.1693, 0.6643, 0.6139], ["C", 0.3347, 0.9948, 0.614], ["C", 0.1695, 0.1635, 0.6144], ["C", 0.3347, 0.4988, 0.6141], ["C", 0.5057, 0.8326, 0.6148], ["C", 0.5018, 0.3307, 0.6173], ["C", 0.6714, 0.6652, 0.6135], ["C", 0.836, 0.9967, 0.6135], ["C", 0.6668, 0.1642, 0.6148], ["C", 0.8354, 0.4967, 0.6149], ["C", 0.0012, 0.8316, 0.6146], ["C", 0.9996, 0.3284, 0.6147], ["Si", 0.1672, 0.6663, 0.5708], ["Si", 0.3335, 0.999, 0.5709], ["Si", 0.167, 0.1657, 0.571], ["Si", 0.3334, 0.5, 0.5709], ["Si", 0.5014, 0.8335, 0.5713], ["Si", 0.5004, 0.3327, 0.572], ["Si", 0.6677, 0.6667, 0.5707], ["Si", 0.8335, 0.9991, 0.5707], ["Si", 0.6665, 0.1664, 0.5712], ["Si", 0.8331, 0.4991, 0.5713], ["Si", 0.9999, 0.8332, 0.5711], ["Si", 0.9996, 0.3323, 0.5711], ["C", 0.1667, 0.5, 0.5566], ["C", 0.3333, 0.8333, 0.5566], ["C", 0.1667, 1.0, 0.5566], ["C", 0.3333, 0.3333, 0.5566], ["C", 0.5, 0.6667, 0.5566], ["C", 0.5, 0.1667, 0.5566], ["C", 0.6667, 0.5, 0.5566], ["C", 0.8333, 0.8333, 0.5566], ["C", 0.6667, 1.0, 0.5566], ["C", 0.8333, 0.3333, 0.5566], ["C", 0.0, 0.6667, 0.5566], ["C", 0.0, 0.1667, 0.5566], ["Si", 0.1667, 0.5, 0.5131], ["Si", 0.3333, 0.8333, 0.5131], ["Si", 0.1667, 1.0, 0.5131], ["Si", 0.3333, 0.3333, 0.5131], ["Si", 0.5, 0.6667, 0.5131], ["Si", 0.5, 0.1667, 0.5131], ["Si", 0.6667, 0.5, 0.5131], ["Si", 0.8333, 0.8333, 0.5131], ["Si", 0.6667, 1.0, 0.5131], ["Si", 0.8333, 0.3333, 0.5131], ["Si", 0.0, 0.6667, 0.5131], ["Si", 0.0, 0.1667, 0.5131], ["C", 0.1667, 0.6667, 0.4987], ["C", 0.3333, 0.0, 0.4987], ["C", 0.1667, 0.1667, 0.4987], ["C", 0.3333, 0.5, 0.4987], ["C", 0.5, 0.8333, 0.4987], ["C", 0.5, 0.3333, 0.4987], ["C", 0.6667, 0.6667, 0.4987], ["C", 0.8333, 0.0, 0.4987], ["C", 0.6667, 0.1667, 0.4987], ["C", 0.8333, 0.5, 0.4987], ["C", 0.0, 0.8333, 0.4987], ["C", 0.0, 0.3333, 0.4987], ["Si", 0.1667, 0.6667, 0.4554], ["Si", 0.3333, 0.0, 0.4554], ["Si", 0.1667, 0.1667, 0.4554], ["Si", 0.3333, 0.5, 0.4554], ["Si", 0.5, 0.8333, 0.4554], ["Si", 0.5, 0.3333, 0.4554], ["Si", 0.6667, 0.6667, 0.4554], ["Si", 0.8333, 0.0, 0.4554], ["Si", 0.6667, 0.1667, 0.4554], ["Si", 0.8333, 0.5, 0.4554], ["Si", 0.0, 0.8333, 0.4554], ["Si", 0.0, 0.3333, 0.4554], ["C", 1.0, 0.5, 0.4411], ["C", 0.1667, 0.8333, 0.4411], ["C", 0.0, 0.0, 0.4411], ["C", 0.1667, 0.3333, 0.4411], ["C", 0.3333, 0.6667, 0.4411], ["C", 0.3333, 0.1667, 0.4411], ["C", 0.5, 0.5, 0.4411], ["C", 0.6667, 0.8333, 0.4411], ["C", 0.5, 1.0, 0.4411], ["C", 0.6667, 0.3333, 0.4411], ["C", 0.8333, 0.6667, 0.4411], ["C", 0.8333, 0.1667, 0.4411], ["Si", 1.0, 0.5, 0.3976], ["Si", 0.1667, 0.8333, 0.3976], ["Si", 0.0, 0.0, 0.3976], ["Si", 0.1667, 0.3333, 0.3976], ["Si", 0.3333, 0.6667, 0.3976], ["Si", 0.3333, 0.1667, 0.3976], ["Si", 0.5, 0.5, 0.3976], ["Si", 0.6667, 0.8333, 0.3976], ["Si", 0.5, 1.0, 0.3976], ["Si", 0.6667, 0.3333, 0.3976], ["Si", 0.8333, 0.6667, 0.3976], ["Si", 0.8333, 0.1667, 0.3976], ["C", 0.1667, 0.6667, 0.3832], ["C", 0.3333, 0.0, 0.3832], ["C", 0.1667, 0.1667, 0.3832], ["C", 0.3333, 0.5, 0.3832], ["C", 0.5, 0.8333, 0.3832], ["C", 0.5, 0.3333, 0.3832], ["C", 0.6667, 0.6667, 0.3832], ["C", 0.8333, 0.0, 0.3832], ["C", 0.6667, 0.1667, 0.3832], ["C", 0.8333, 0.5, 0.3832], ["C", 0.0, 0.8333, 0.3832], ["C", 0.0, 0.3333, 0.3832], ["H", 0.1667, 0.6667, 0.3586], ["H", 0.3333, 0.0, 0.3586], ["H", 0.1667, 0.1667, 0.3586], ["H", 0.3333, 0.5, 0.3586], ["H", 0.5, 0.8333, 0.3586], ["H", 0.5, 0.3333, 0.3586], ["H", 0.6667, 0.6667, 0.3586], ["H", 0.8333, 0.0, 0.3586], ["H", 0.6667, 0.1667, 0.3586], ["H", 0.8333, 0.5, 0.3586], ["H", 0.0, 0.8333, 0.3586], ["H", 0.0, 0.3333, 0.3586], ["Si", 0.9964, 0.4986, 0.9985], ["Si", 0.1604, 0.8353, 0.9992], ["Si", 0.9945, 0.0023, 0.9995], ["Si", 0.1644, 0.3353, 0.9993], ["Si", 0.3292, 0.6705, 0.999], ["Si", 0.3301, 0.1735, 0.9979], ["Si", 0.4972, 0.5038, 0.9998], ["Si", 0.6653, 0.8402, 0.9994], ["Si", 0.4977, 0.0011, 0.0083], ["Si", 0.6628, 0.3365, 1.0], ["Si", 0.8324, 0.6713, 0.9993], ["Si", 0.8353, 0.1693, 0.0008], ["C", 0.1624, 0.6685, 0.0132], ["C", 0.3309, 0.0039, 0.013], ["C", 0.1636, 0.1677, 0.0139], ["C", 0.3313, 0.5041, 0.0138], ["C", 0.4972, 0.8341, 0.0152], ["C", 0.497, 0.336, 0.0143], ["C", 0.6648, 0.6713, 0.0134], ["C", 0.8306, 0.0025, 0.0151], ["C", 0.6659, 0.1697, 0.0142], ["C", 0.8312, 0.5025, 0.0137], ["C", 0.9967, 0.8362, 0.0146], ["C", 0.9991, 0.3356, 0.0147], ["Si", 0.1649, 0.666, 0.0569], ["Si", 0.3322, 0.0007, 0.0581], ["Si", 0.1662, 0.167, 0.0571], ["Si", 0.3326, 0.5004, 0.0572], ["Si", 0.4996, 0.8325, 0.0586], ["Si", 0.4991, 0.3342, 0.0574], ["Si", 0.6668, 0.6676, 0.0571], ["Si", 0.8336, 0.0002, 0.0578], ["Si", 0.6672, 0.1676, 0.0585], ["Si", 0.8332, 0.501, 0.0571], ["Si", 0.9988, 0.8332, 0.0575], ["Si", 0.0005, 0.3337, 0.0575], ["C", 0.1667, 0.5, 0.0721], ["C", 0.3333, 0.8333, 0.0721], ["C", 0.1667, 1.0, 0.0721], ["C", 0.3333, 0.3333, 0.0721], ["C", 0.5, 0.6667, 0.0721], ["C", 0.5, 0.1667, 0.0721], ["C", 0.6667, 0.5, 0.0721], ["C", 0.8333, 0.8333, 0.0721], ["C", 0.6667, 1.0, 0.0721], ["C", 0.8333, 0.3333, 0.0721], ["C", 0.0, 0.6667, 0.0721], ["C", 0.0, 0.1667, 0.0721], ["Si", 0.1667, 0.5, 0.1155], ["Si", 0.3333, 0.8333, 0.1155], ["Si", 0.1667, 1.0, 0.1155], ["Si", 0.3333, 0.3333, 0.1155], ["Si", 0.5, 0.6667, 0.1155], ["Si", 0.5, 0.1667, 0.1155], ["Si", 0.6667, 0.5, 0.1155], ["Si", 0.8333, 0.8333, 0.1155], ["Si", 0.6667, 1.0, 0.1155], ["Si", 0.8333, 0.3333, 0.1155], ["Si", 0.0, 0.6667, 0.1155], ["Si", 0.0, 0.1667, 0.1155], ["C", 0.1667, 0.6667, 0.13], ["C", 0.3333, 0.0, 0.13], ["C", 0.1667, 0.1667, 0.13], ["C", 0.3333, 0.5, 0.13], ["C", 0.5, 0.8333, 0.13], ["C", 0.5, 0.3333, 0.13], ["C", 0.6667, 0.6667, 0.13], ["C", 0.8333, 0.0, 0.13], ["C", 0.6667, 0.1667, 0.13], ["C", 0.8333, 0.5, 0.13], ["C", 0.0, 0.8333, 0.13], ["C", 0.0, 0.3333, 0.13], ["Si", 0.1667, 0.6667, 0.1733], ["Si", 0.3333, 0.0, 0.1733], ["Si", 0.1667, 0.1667, 0.1733], ["Si", 0.3333, 0.5, 0.1733], ["Si", 0.5, 0.8333, 0.1733], ["Si", 0.5, 0.3333, 0.1733], ["Si", 0.6667, 0.6667, 0.1733], ["Si", 0.8333, 0.0, 0.1733], ["Si", 0.6667, 0.1667, 0.1733], ["Si", 0.8333, 0.5, 0.1733], ["Si", 0.0, 0.8333, 0.1733], ["Si", 0.0, 0.3333, 0.1733], ["C", 1.0, 0.5, 0.1876], ["C", 0.1667, 0.8333, 0.1876], ["C", 0.0, 0.0, 0.1876], ["C", 0.1667, 0.3333, 0.1876], ["C", 0.3333, 0.6667, 0.1876], ["C", 0.3333, 0.1667, 0.1876], ["C", 0.5, 0.5, 0.1876], ["C", 0.6667, 0.8333, 0.1876], ["C", 0.5, 1.0, 0.1876], ["C", 0.6667, 0.3333, 0.1876], ["C", 0.8333, 0.6667, 0.1876], ["C", 0.8333, 0.1667, 0.1876], ["Si", 1.0, 0.5, 0.231], ["Si", 0.1667, 0.8333, 0.231], ["Si", 0.0, 0.0, 0.231], ["Si", 0.1667, 0.3333, 0.231], ["Si", 0.3333, 0.6667, 0.231], ["Si", 0.3333, 0.1667, 0.231], ["Si", 0.5, 0.5, 0.231], ["Si", 0.6667, 0.8333, 0.231], ["Si", 0.5, 1.0, 0.231], ["Si", 0.6667, 0.3333, 0.231], ["Si", 0.8333, 0.6667, 0.231], ["Si", 0.8333, 0.1667, 0.231], ["C", 0.1667, 0.6667, 0.2455], ["C", 0.3333, 0.0, 0.2455], ["C", 0.1667, 0.1667, 0.2455], ["C", 0.3333, 0.5, 0.2455], ["C", 0.5, 0.8333, 0.2455], ["C", 0.5, 0.3333, 0.2455], ["C", 0.6667, 0.6667, 0.2455], ["C", 0.8333, 0.0, 0.2455], ["C", 0.6667, 0.1667, 0.2455], ["C", 0.8333, 0.5, 0.2455], ["C", 0.0, 0.8333, 0.2455], ["C", 0.0, 0.3333, 0.2455], ["H", 0.1667, 0.6667, 0.2701], ["H", 0.3333, 0.0, 0.2701], ["H", 0.1667, 0.1667, 0.2701], ["H", 0.3333, 0.5, 0.2701], ["H", 0.5, 0.8333, 0.2701], ["H", 0.5, 0.3333, 0.2701], ["H", 0.6667, 0.6667, 0.2701], ["H", 0.8333, 0.0, 0.2701], ["H", 0.6667, 0.1667, 0.2701], ["H", 0.8333, 0.5, 0.2701], ["H", 0.0, 0.8333, 0.2701], ["H", 0.0, 0.3333, 0.2701], ["O", 0.7839, 0.6695, 0.841], ["Hf", 0.656, 0.097, 0.701], ["O", 0.6021, 0.8453, 0.9008], ["O", 0.2126, 0.2825, 0.8899], ["O", 0.3233, 0.1325, 0.6672], ["O", 0.7212, 0.7331, 0.7286], ["O", 0.364, 0.9125, 0.9145], ["Hf", 0.6999, 0.2497, 0.7766], ["O", 0.4989, 0.0008, 0.6671], ["O", 0.0338, 0.2642, 0.8472], ["O", 0.8425, 0.6627, 0.6666], ["O", 0.3581, 0.9898, 0.8484], ["O", 0.8937, 0.287, 0.7094], ["O", 0.946, 0.1876, 0.9069], ["Hf", 0.0107, 0.1969, 0.6952], ["O", 0.5259, 0.6437, 0.8434], ["O", 0.4766, 0.0799, 0.7218], ["Hf", 0.7758, 0.0079, 0.929], ["Hf", 0.8778, 0.5773, 0.8737], ["O", 0.536, 0.4189, 0.7326], ["O", 0.4999, 0.5002, 0.962], ["O", 0.8786, 0.9184, 0.9044], ["Hf", 0.016, 0.8634, 0.9327], ["O", 0.9945, 0.0023, 0.6668], ["O", 0.4929, 0.0885, 0.7876], ["Ca", 0.4859, 0.1462, 0.9252], ["O", 0.7216, 0.4025, 0.8509], ["O", 0.9008, 0.6832, 0.7833], ["O", 0.2229, 0.5288, 0.8328], ["O", 0.8347, 0.1705, 0.9635], ["O", 0.1652, 0.8262, 0.6654], ["O", 0.3311, 0.184, 0.9606], ["O", 0.2579, 0.8155, 0.7329], ["O", 0.2569, 0.683, 0.8828], ["Hf", 0.1774, 0.4557, 0.8751], ["Hf", 0.9581, 0.8428, 0.8183], ["O", 0.1816, 0.2385, 0.7241], ["O", 0.6988, 0.0852, 0.7501], ["O", 0.2996, 0.7666, 0.7889], ["O", 0.5367, 0.5542, 0.7862], ["Ca", 0.7948, 0.2286, 0.859], ["O", 0.7559, 0.3815, 0.7387], ["O", 0.8999, 0.0119, 0.7214], ["O", 0.0224, 0.7167, 0.9057], ["Hf", 0.7016, 0.7725, 0.8708], ["Hf", 0.4988, 0.6867, 0.6928], ["O", 0.4157, 0.2934, 0.8326], ["Hf", 0.8849, 0.3331, 0.9281], ["Hf", 0.4061, 0.6488, 0.8061], ["O", 0.1455, 0.9232, 0.7866], ["Hf", 0.6664, 0.5009, 0.9343], ["O", 0.8924, 0.9257, 0.7807], ["O", 0.0479, 0.7415, 0.8461], ["O", 0.691, 0.3284, 0.6696], ["O", 0.1708, 0.3357, 0.9623], ["Hf", 0.059, 0.3643, 0.8027], ["O", 0.3412, 0.6939, 0.9625], ["O", 0.6871, 0.8225, 0.6668], ["Hf", 0.4475, 0.9194, 0.7588], ["O", 0.8532, 0.9378, 0.8465], ["O", 0.0435, 0.2098, 0.7769], ["O", 0.9875, 0.479, 0.9616], ["O", 0.6598, 0.3318, 0.9626], ["Hf", 0.3674, 0.403, 0.7566], ["O", 0.1531, 0.0004, 0.8997], ["O", 0.5639, 0.879, 0.7178], ["O", 0.4914, 0.353, 0.9125], ["O", 0.9176, 0.6475, 0.7227], ["O", 0.0294, 0.5103, 0.7775], ["O", 0.73, 0.6331, 0.8971], ["Hf", 0.0406, 0.0959, 0.8746], ["O", 0.6947, 0.1406, 0.9137], ["O", 0.5594, 0.8287, 0.7806], ["O", 0.1518, 0.8534, 0.9628], ["O", 0.8318, 0.2596, 0.8079], ["O", 0.0113, 0.5032, 0.6657], ["Hf", 0.7367, 0.9079, 0.7537], ["O", 0.3493, 0.6775, 0.6657], ["Hf", 0.0954, 0.0723, 0.7583], ["Hf", 0.3208, 0.0954, 0.8158], ["O", 0.51, 0.5297, 0.6653], ["O", 0.1049, 0.9452, 0.7192], ["O", 0.3362, 0.5307, 0.9112], ["O", 0.8316, 0.6757, 0.9612], ["O", 0.6585, 0.8606, 0.9625], ["Hf", 0.7246, 0.5514, 0.7538], ["O", 0.9838, 0.4403, 0.8846], ["O", 0.9735, 0.9935, 0.9622], ["O", 0.664, 0.4087, 0.7906], ["O", 0.1244, 0.0404, 0.8366], ["Hf", 0.5983, 0.4708, 0.8275], ["O", 0.1676, 0.3207, 0.6653], ["O", 0.2978, 0.1989, 0.7742], ["O", 0.2677, 0.4842, 0.7808], ["Ca", 0.3811, 0.3354, 0.6918], ["Hf", 0.2176, 0.8542, 0.8786], ["Hf", 0.3154, 0.3462, 0.9308], ["O", 0.8143, 0.1304, 0.6654], ["Hf", 0.9019, 0.8233, 0.6986], ["O", 0.3787, 0.5353, 0.7214], ["Hf", 0.283, 0.9597, 0.6978], ["Hf", 0.0989, 0.7113, 0.7679], ["O", 0.785, 0.4351, 0.9119], ["Hf", 0.8645, 0.4599, 0.6971], ["Hf", 0.397, 0.745, 0.9189]]}, "definitions": "The barrier for holes is the channel's valence edge less the insulator's, and that for electrons is the insulator's conduction edge less the channel's. By our own rule, the glass's valence edge passes over one filled level for every 20 anions, which in oxides usually puts it 0.2 to 0.7 eV under the highest, and with nitrogen can put it further. Its conduction edge passes over up to as many empty levels that are spread over fewer than ten atoms.", "run_times": ["r²SCAN and HSE06 on the channel's crystal (8 atoms): 8 s on 16 vCPUs (Intel Xeon).", "melt, quench and vibrations of the glass with PET-MAD, 6 runs (99 atoms): 1,165 to 2,119 s each on 4 vCPUs (AMD EPYC, Intel Xeon).", "r²SCAN relaxation of the glass in the DFT code, 6 runs (99 atoms): 106 to 568 s each on 16 vCPUs (AMD EPYC, Intel Xeon).", "levels of the glass in the DFT code, once with HSE06 and twice with dielectric-dependent PBE0, 6 runs (99 atoms): 459 to 1,024 s each on 16 vCPUs (AMD EPYC, Intel Xeon).", "melt and quench of the insulator on the channel with PET-MAD, 10 runs (273 atoms): 563 to 1,640 s each on 16 vCPUs (AMD EPYC, Intel Xeon).", "r²SCAN relaxation of the stack in the DFT code, 10 runs (369 atoms): 246 to 694 s each on 16 vCPUs (AMD EPYC, Intel Xeon)."]}